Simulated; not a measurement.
{"fragment": "SiH2F", "formula": "SiH2F", "face": "PtSi(011)", "about": "Part of a network of reactions for the thermal atomic layer deposition of PtSi on itself. The slab was cut from the crystal at rev-vdW-DF2's lattice (a = 5.657, b = 3.626, c = 5.967 Å), and is 8.2 Å thick, with its lowest 50% of atoms held and Si outermost. In rev-vdW-DF2 it had the lowest surface energy of 37 endings of 9 low-index faces that aren't polar, each in its smallest cell, at chemical potentials midway between those of the film's equilibria with its two neighbouring solids. In rev-vdW-DF2's tests of this slab with Cl, CO and an adatom, a finer k-mesh than the energies' moved an energy of adsorption by up to 0.02 eV (1.4%), and more held layers by 0.11 eV (9.7%), where the percentages are of those energies' mean size.", "method": "Plane-wave PAW DFT. rev-vdW-DF2 made the structures and vibrations, from starts that learned potentials proposed, and r²SCAN+rVV10, optB88-vdW and RPBE are single points on those structures. optB88-vdW is close kin to rev-vdW-DF2, so their agreement shows little, and RPBE has no dispersion, so it binds large fragments too weakly. A star marks what is adsorbed. Each fragment is alone in its cell on a clean face, where a film that grows is crowded and rough. Energies are electronic, with no zero-point energy unless they say so. The slab is Pt48Si48, with its lowest 48 atoms held, in a cell of 1.58 nm² by 25 Å, with a dipole correction. Its k-mesh is 2×2 shifted for structures and 2×2 shifted for energies, which are extrapolated from a Gaussian smearing of 0.2 eV. Each energy had a search for lower electronic states. rev-vdW-DF2's also tested for a magnet, and the other methods have spin only where it found one. Free molecules and solids were relaxed in rev-vdW-DF2 too, in cells and meshes of their own, and each method has one cutoff for them and the slab. Atoms count as bonded within 1.22 times the sum of their covalent radii plus 0.1 Å, and hollows of different stacking aren't told apart. Wavenumbers are with the slab held still, so by the reduced mass the stretch of a bond to one of its atoms is too low, by up to about half where that atom is much the lighter.", "search": "The learned potential PET-MAD relaxed 40 starts, which were made by docking it at random sites. It then tried 16 changes to the lowest. Another learned potential relaxed 96 more starts. DFT relaxed 5 of the proposed structures.", "known_errors": ["Against 9 binding energies of H, O and small molecules on Ru, Rh and Ir, derived from measurements, the mean absolute error was 0.33 eV (29% of the mean size) in rev-vdW-DF2, 0.49 (43%) in r²SCAN+rVV10, 0.33 (29%) in optB88-vdW and 0.29 (25%) in RPBE. In rev-vdW-DF2, all of them were too strong. RPBE's error is mostly that of NH₃ and two alkanes, which it binds too weakly or not at all. In rev-vdW-DF2, 7 differences between them of over 0.2 eV (0.61 on average) were 25% off, and 100% had the right sign. So rev-vdW-DF2 missed our pass mark (0.2 eV and 25%, with differences under 50% off and 85% right in sign). Trends between faces are barely tested. No measured case had a halogen, a precursor or a large ligand, or was on Mo or a compound.", "A random 75 early fragments were searched again, about three times as hard and from another seed. In rev-vdW-DF2 that found a state over 0.1 eV lower (3% of a mean formation energy) in 6 of them, by at most 0.8 eV. The larger ones among them had had about 50 to 65 starts on PET-MAD, where later ones have 112."], "first_starts_that_became_something_else_on_PET-MAD": {"SiH2* + F*": 2}, "formation_energy_eV": {"reaction": "HF(g) + SiH4(g) → SiH2F* + 1.5 H2(g)", "rev-vdW-DF2": -1.97, "r²SCAN+rVV10": -2.17, "optB88-vdW": -2.05, "RPBE": -1.54, "range": "0.63 eV, 33% of their mean size (0.20 eV without RPBE)", "signs": "agree"}, "in_rev-vdW-DF2": {"bonded": "Si to 1 Si", "bonds_to_the_slab_Å": {"Si2–Si(s)": [2.35]}, "own_bonds_Å": {"F1–Si2": 1.62, "Si2–H3": 1.49, "Si2–H4": 1.49}, "bader_charge_e": 0.09, "bader_charges_e": {"F1": -0.86, "Si2": 2.24, "H3": -0.64, "H4": -0.65}, "work_function_eV": {"clean": 5.07, "with_it": 5.13}, "largest_move_of_a_slab_atom_Å": 0.06, "wavenumbers_cm-1": "32 38 71 155 304 468 695 806 823 899 2142 2169", "structure_Å": "F1 0.00 0.00 2.93; Si2 -0.30 -1.40 2.18; H3 -1.47 -2.05 2.85; H4 0.92 -2.25 2.29; Si(s) -0.83 -0.97 -0.06"}, "run_times": ["a search for a fragment's poses with the learned potential PET-MAD (100 atoms): 153 s on 16 vCPUs (AMD EPYC).", "relaxations with a learned potential, and not DFT (100 atoms): 11 s on one shared H100.", "rev-vdW-DF2 relaxation of a slab, 6 runs (96 to 100 atoms): 43 to 937 s each on 16 vCPUs (AMD EPYC, Intel Xeon).", "rev-vdW-DF2 single point on a slab, with a search for lower electronic states, 3 runs (96 to 100 atoms): 25 to 295 s each on 16 vCPUs (AMD EPYC).", "r²SCAN+rVV10 single point on a slab, with a search for lower electronic states, 2 runs (96 to 100 atoms): 137 to 269 s each on 16 vCPUs (AMD EPYC).", "optB88-vdW single point on a slab, with a search for lower electronic states, 2 runs (96 to 100 atoms): 37 to 42 s each on 16 vCPUs (AMD EPYC).", "RPBE single point on a slab, with a search for lower electronic states, 2 runs (96 to 100 atoms): 25 to 31 s each on 16 vCPUs (AMD EPYC).", "rev-vdW-DF2 force constants of an adsorbate by finite differences in the DFT code (100 atoms): 436 s on 16 vCPUs (AMD EPYC)."]}